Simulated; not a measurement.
{"formula": "EuYRh2B2N2", "space_group": "P4mm", "property": "optical response and colour of a metal", "method": {"name": "r²SCAN", "program": "dft", "known_error": "In our tests on 21 metals, its reflectance near 633 nm missed the measured one by 4 percentage points in the median, but by 19 to 28 in copper, TiN and AuAl₂, and in an earlier test by 38 in VN."}, "notes": ["The spectrum is that of independent particles, without local fields or spin–orbit coupling. The free electrons' damping isn't calculated, but taken as 0.1 eV. The transitions between bands are smeared by 0.1 eV, and their lifetimes, which would smooth peaks and dips, are left out.", "A reflectance is a flat surface's at normal incidence, and the colour is that of its mirror reflection in daylight. They and ε are means over polarisations. The film is free-standing and has that mean ε, and the sunlight is AM1.5G. The sphere is far smaller than the wavelength, and a value for a range is a mean over photon energy.", "These are the figures of the magnetic order that is given, and can change much with that order. The plasma energy and colour can be far off if the moments are false. r²SCAN misplaces the f levels of Eu, so the transitions from or to them are unreliable.", "The lowest plasmon is taken as the first energy at which ε₁ rises through zero with an ε₂ under 2, or under 5 if that zero is sharp. The strongest peak of energy loss can lie far higher. Over 8 eV ε₁ often grazes zero, so the plasmon can be many eV wide, and another zero could have counted. Its energy hasn't been tested against measurement.", "The remaining notes are on the crystal's structure and ground state.", "r²SCAN puts Eu's filled 4f levels too high, which narrows the gap of a compound of divalent Eu or closes it, and its volume can be 5% too small. It also binds trivalent Eu too weakly, by about 0.6 eV for each Eu atom beyond its usual error, in our test against measurement.", "r²SCAN can choose the wrong magnetic order in a metal."], "caution": "The crystal's structure or ground state is in some doubt; see the notes after the results.", "values": {"unscreened_plasma_energy_of_free_electrons_eV": 3.52, "least_unscreened_plasma_energy_over_polarisations_eV": 2.28, "polarisation_of_plasmon_and_onset": "across c", "lowest_plasmon_eV": 13.31, "interband_onset_eV": null, "reflectance_percent": {"450 nm": 37, "550 nm": 44, "633 nm": 42, "650 nm": 43}, "permittivity_at_633_nm": {"ε1": 4.5, "ε2": 11}, "interband_ε2": {"0.5 eV": 32, "0.75 eV": 22, "1 eV": 14, "1.25 eV": 13, "1.5 eV": 15, "2 eV": 11, "3 eV": 9.4, "5 eV": 5.6}, "colour_CIELAB": {"L*": 72, "a*": -5, "b*": 7, "C*": 8}, "sunlight_absorbed_by_an_opaque_piece_percent": 52, "daylight_through_a_10_nm_film_percent": 35, "width_of_hyperbolic_range_eV": 0.0, "absorption_of_a_small_sphere_in_water_um2_per_um3": {"400 to 700 nm": 21, "700 to 1350 nm": 8.0}, "mean_interband_ε2_from_800_to_2500_nm": 18}, "structure": {"cell": {"a": 3.747, "c": 7.438}, "sites": [["Eu", "1a", 0, 0, 0], ["Y", "1b", 0.5, 0.5, 0.3311], ["Rh", "2c", 0.5, 0, 0.6651], ["B", "1a", 0, 0, 0.5159], ["B", "1b", 0.5, 0.5, 0.8236], ["N", "1a", 0, 0, 0.3205], ["N", "1b", 0.5, 0.5, 0.0184]], "relaxed_in": "r²SCAN", "starting_structure": "a calculated one from the Open Quantum Materials Database"}, "ground_state": {"method": "r²SCAN", "program": "dft", "energy_above_hull_meV_per_atom": 5, "magnetic_order": "ferromagnetic", "kind_of_order_is_decided_in_this_method": false}, "notes_on_the_results": {"notes": ["The free electrons' plasma energy is 3.52 eV (4.0 across c and 2.3 along c). The plasmon is given for light polarised across c, where the crystal conducts best. That polarisation's ε₁ first rises through zero at 1.96 eV, but with an ε₂ of 9.5 that is too damped to count as a plasmon. The lowest zero that is sharp, or has little loss, is the plasmon at 13.31 eV.", "For light polarised across c, the ε₂ of the transitions between bands is already over 1 at 0.3 eV, the lowest energy that is looked at, so no onset is given. A clear window, in which it stays under 1 just above the plasmon, is looked for only where the plasmon lies under 5 eV.", "The absorption of a small sphere of it in water has no strong, clear peak between 0.5 and 5 eV, but rises to 51 μm² per μm³ by 5 eV. The sphere's plasmon needs ε₁ near −3.5 and a small ε₂.", "From 3.57 eV to 5.20 eV, ε₁ is negative for one polarisation and positive for another, and that is the widest of several such stretches. But to count as hyperbolic it has to be larger in size than ε₂ in both, and no such range is 0.05 eV wide. Within that stretch it comes nearest at 4.20 eV, where ε is 2.9 + 5.7i across c and −3.5 + 8.6i along c.", "The remaining notes are on the crystal's structure and ground state.", "The magnetic order is undecided, since the lowest states are too close to rank with confidence."]}, "run_times": {"this_property": ["r²SCAN single point with independent-particle optics (8 atoms, 1,152 k-points, 105 bands, k·p interpolation between the k-points, spin-polarised): 3.9 min on 4 vCPUs (Intel Xeon)."]}}